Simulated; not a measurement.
{"formula": "V6IrSn", "space_group": "Pm-3", "property": "optical response and colour of a metal", "method": {"name": "r²SCAN", "program": "dft", "known_error": "In our tests on 21 metals, its reflectance near 633 nm missed the measured one by 4 percentage points in the median, but by 19 to 28 in copper, TiN and AuAl₂, and in an earlier test by 38 in VN."}, "notes": ["The spectrum is that of independent particles, without local fields or spin–orbit coupling. The free electrons' damping isn't calculated, but taken as 0.1 eV. The transitions between bands are smeared by 0.1 eV, and their lifetimes, which would smooth peaks and dips, are left out.", "A reflectance is a flat surface's at normal incidence, and the colour is that of its mirror reflection in daylight. They and ε are means over polarisations. The film is free-standing and has that mean ε, and the sunlight is AM1.5G. The sphere is far smaller than the wavelength, and a value for a range is a mean over photon energy.", "The lowest plasmon is taken as the first energy at which ε₁ rises through zero with an ε₂ under 2, or under 5 if that zero is sharp. The strongest peak of energy loss can lie far higher. Over 8 eV ε₁ often grazes zero, so the plasmon can be many eV wide, and another zero could have counted. Its energy hasn't been tested against measurement."], "structure": {"cell": {"a": 4.842}, "sites": [["V", "6f", 0.2383, 0, 0.5], ["Ir", "1a", 0, 0, 0], ["Sn", "1b", 0.5, 0.5, 0.5]], "relaxed_in": "r²SCAN", "starting_structure": "a calculated one, made by putting other elements into a structure from the Materials Project or the Crystallography Open Database and relaxing it with the learned potential PET-OMat"}, "values": {"unscreened_plasma_energy_of_free_electrons_eV": 2.8, "lowest_plasmon_eV": 19.29, "interband_onset_eV": null, "reflectance_percent": {"450 nm": 62, "550 nm": 66, "633 nm": 63, "650 nm": 63}, "permittivity_at_633_nm": {"ε1": -2.1, "ε2": 34}, "interband_ε2": {"0.5 eV": 116, "0.75 eV": 53, "1 eV": 52, "1.25 eV": 57, "1.5 eV": 45, "2 eV": 34, "3 eV": 19, "5 eV": 11}, "plasmonic_quality_−ε1/ε2_at_633_nm": 0.06, "colour_CIELAB": {"L*": 84, "a*": -2, "b*": 2, "C*": 3}, "sunlight_absorbed_by_an_opaque_piece_percent": 35, "daylight_through_a_10_nm_film_percent": 13, "absorption_of_a_small_sphere_in_water_um2_per_um3": {"400 to 700 nm": 10, "700 to 1350 nm": 2.9}, "mean_interband_ε2_from_800_to_2500_nm": 58}, "ground_state": {"method": "r²SCAN", "program": "dft", "energy_above_hull_meV_per_atom": 68, "magnetic_order": "none"}, "notes_on_the_results": {"notes": ["The mean ε₁ first rises through zero at 0.80 eV, but with an ε₂ of 50 that is too damped to count as a plasmon. The lowest zero that is sharp, or has little loss, is the plasmon at 19.29 eV.", "The mean ε₂ of the transitions between bands is already over 1 at 0.3 eV, the lowest energy that is looked at, so no onset is given. A clear window, in which it stays under 1 just above the plasmon, is looked for only where the plasmon lies under 5 eV.", "The absorption of a small sphere of it in water has no strong, clear peak between 0.5 and 5 eV, but rises to 50 μm² per μm³ by 5 eV. The sphere's plasmon needs ε₁ near −3.5 and a small ε₂."]}, "run_times": {"this_property": ["r²SCAN single point with independent-particle optics (8 atoms, 9×9×9 k-mesh, 126 bands, k·p interpolation between the k-points): 55 s on 4 vCPUs (AMD EPYC)."]}}